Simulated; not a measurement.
{"formula": "Ru(SO4)2", "space_group": "C2/m", "property": "band gap", "method": {"name": "HSE06, without phonons or spin–orbit coupling", "program": "dft", "known_error": "In our one test on a magnet of a 4d or 5d metal HSE06's gap was about 2 eV wider than the measured one, and in 44 magnetic insulators of 3d metals it missed by 0.7 eV on average."}, "notes": ["Whether the gap is direct is judged in the zone of the magnetic cell, which is twice as large as the crystal's primitive cell and folds its bands.", "Excitations within a partly filled d shell can absorb light far below this gap.", "The remaining notes are on the crystal's structure and ground state.", "r²SCAN+rVV10 can choose the wrong magnetic order, or give one to a crystal that really has none."], "caution": "The crystal's structure or ground state is in some doubt; see the notes after the results.", "values": {"band_gap_eV": 2.79, "gap_type": "indirect", "least_direct_gap_eV": 2.87}, "structure": {"cell": {"a": 9.357, "b": 6.588, "c": 4.616, "beta": 100.52}, "sites": [["Ru", "2a", 0, 0, 0], ["S", "4i", 0.1994, 0, 0.6599], ["O", "4i", 0.1654, 0, 0.3277], ["O", "4i", 0.352, 0, 0.7527], ["O", "8j", 0.1182, 0.1757, 0.773]], "relaxed_in": "r²SCAN+rVV10", "starting_structure": "a calculated one from the Alexandria database"}, "ground_state": {"method": "r²SCAN+rVV10", "program": "dft", "energy_above_hull_meV_per_atom": 17, "band_gap_eV": 1.13, "magnetic_order": "antiferromagnetic"}, "notes_on_the_results": {"notes": ["The remaining notes are on the crystal's structure and ground state.", "The ground state leaves out spin–orbit coupling, which is strong on Ru, and can change or remove the moments, and with them the order and any gap."]}, "run_times": {"this_property": ["HSE06 single point with band energies (22 atoms, 36 k-points, bands at 3 k-points, spin-polarised): 62 s on 16 vCPUs (AMD EPYC)."]}}